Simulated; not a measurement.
{"formula": "LaCeTi2O6", "space_group": "Pmn2_1", "property": "Bader charges", "method": {"name": "r²SCAN+U (U = 1 eV on Ce and 1.4 eV on Ti), with Bader's analysis of the density", "program": "our DFT code", "known_error": "In our tests on over 100 crystals, our DFT code's and VASP's mean charges of an element differed by 0.01 e in the median, and by about 0.3 e at most, in perchlorates, where our DFT code's match a calculation with all the electrons."}, "notes": ["A Bader charge is not an oxidation state: in a salt it's usually smaller, and in an alloy it also counts how the atoms share the space.", "Our own script averages the atoms' charges, and gives any maximum of the density on a bond between two like atoms of a non-metal or metalloid to those atoms.", "The remaining notes are on the crystal's structure and ground state.", "In our tests on oxides, the gap in r²SCAN with a U missed measured ones by 0.5 eV on average, and was about as often too wide as too narrow.", "r²SCAN+U can choose the wrong magnetic order, or give one to a crystal that really has none."], "structure": {"cell": {"a": 7.87, "b": 5.699, "c": 5.596}, "sites": [["La", "2a", 0, 0.197, 0], ["Ce", "2a", 0, 0.6964, 0.4776], ["Ti", "4b", 0.2501, 0.7495, 0.9884], ["O", "2a", 0, 0.2641, 0.5763], ["O", "2a", 0, 0.7637, 0.8963], ["O", "4b", 0.2049, 0.949, 0.2831], ["O", "4b", 0.2067, 0.4515, 0.1962]], "relaxed_in": "r²SCAN+U (U = 1 eV on Ce and 1.4 eV on Ti)", "starting_structure": "a guess, made by putting other elements into another crystal's structure, and relaxing or resizing it with learned potentials"}, "values": {"mean_charges_e": {"La": 2.12, "Ce": 2.1, "Ti": 2.05, "O": -1.38}, "mean_basin_volumes_Å3": {"La": 17.6, "Ce": 17.1, "Ti": 7.8, "O": 12.5}}, "ground_state": {"method": "r²SCAN+U", "program": "our DFT code", "energy_above_hull_meV_per_atom": 1, "magnetic_order": "ferromagnetic"}, "run_times": {"this_property": ["Our DFT code, r²SCAN+U single point with Bader charges (20 atoms, 160 k-points, spin-polarised): 2.1 min on 16 vCPUs (Intel Xeon)."]}}